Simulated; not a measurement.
{"formula": "Na5FeF8", "space_group": "Cmmm", "property": "effective masses", "method": {"name": "r²SCAN+U without spin–orbit coupling or phonons, as the bare bands' conductivity masses, averaged over each edge's carriers at 300 K", "program": "The DFT code and BoltzTraP2 26.3.1"}, "notes": ["A carrier's mass is the harmonic mean over directions.", "The distance to the next band is the least at one k-point, among the states within 0.1 eV of the edge.", "A density-of-states mass is that of one band with both spins which would hold as many carriers.", "The moments are held in their order, which a real crystal may have lost at 300 K. Another order, even of nearly the same energy, can halve or double a heavy mass.", "Values are capped at 50 mₑ. A heavier mass is only rough, and the interpolation's noise can make it far too light.", "These masses can depend strongly on the U, and with the same U two codes differed by a quarter in one of our tests. Real carriers in such a crystal may hop as small polarons, which are left out.", "The remaining notes are on the crystal's structure and ground state.", "In our tests on five chlorides and bromides, the gap in r²SCAN with a U was up to 1.5 eV too narrow. We have tested no fluoride, whose gap may be several eV too narrow.", "r²SCAN+U can choose the wrong magnetic order, or give one to a crystal that really has none."], "caution": "Some of these results are doubtful; see the notes after them.", "values": {"electron_mass_mₑ": "over 50", "electron_masses_by_direction_mₑ": {"along b": "over 50", "along a": "over 50", "along c": "over 50"}, "electron_density_of_states_mass_mₑ": 39, "effective_density_of_conduction_states_at_300_K_per_cm3": 6.1e+21, "conduction_bottom_at": "Γ", "distance_to_the_next_conduction_band_of_its_spin_eV": 0.0, "distance_to_the_conduction_bottom_of_the_other_spin_eV": 2.63, "hole_mass_mₑ": 21, "hole_masses_by_direction_mₑ": {"along c": 12, "along a": 17, "along b": "over 50"}, "hole_density_of_states_mass_mₑ": 11, "effective_density_of_valence_states_at_300_K_per_cm3": 9.1e+20, "valence_top_at": "Γ", "distance_to_the_next_valence_band_of_its_spin_eV": 0.23, "distance_to_the_valence_top_of_the_other_spin_eV": 0.6}, "structure": {"cell": {"a": 6.497, "b": 9.233, "c": 6.544}, "sites": [["Na", "2a", 0, 0, 0], ["Na", "8m", 0.25, 0.25, 0.2403], ["Fe", "2d", 0, 0, 0.5], ["F", "4i", 0, 0.2364, 0], ["F", "4j", 0, 0.2129, 0.5], ["F", "8o", 0.2048, 0, 0.2856]], "relaxed_in": "r²SCAN+U (U = 2.5 eV on Fe)", "starting_structure": "a calculated one, made by putting other elements into a structure from the Materials Project or the Crystallography Open Database and relaxing it with the learned potential PET-OMat"}, "ground_state": {"method": "r²SCAN+U", "program": "dft", "energy_above_hull_meV_per_atom": 39, "magnetic_order": "ferromagnetic", "kind_of_order_is_decided_in_this_method": false}, "notes_on_the_results": {"notes": ["Electrons, whose edge lies at Γ: 270 mₑ along b, 460 along a and 1700 along c, with a harmonic mean of 470. Their density-of-states mass, that of one band with both spins which would hold as many carriers as all their valleys do, is 39.1 mₑ. At the edge's own wavevector, the next band of its spin lies 0.04 eV higher. Among the states within 0.1 eV of the edge, that vertical distance falls to zero. The other spin's edge lies about 2.63 eV higher.", "Holes, whose edge lies at Γ: 12.2 mₑ along c, 16.6 along a and 1200 along b, with a harmonic mean of 20.9. Their density-of-states mass, that of one band with both spins which would hold as many carriers as all their valleys do, is 10.9 mₑ. At the edge's own wavevector, the next band of its spin lies 0.35 eV lower. Among the states within 0.1 eV of the edge, that vertical distance falls to about 0.23 eV. The other spin's edge lies about 0.60 eV lower.", "The remaining notes are on the crystal's structure and ground state.", "The magnetic order is undecided, since the lowest states are too close to rank with confidence.", "The gap depends on the order: in r²SCAN+U and on the same k-points, another state, with opposed spins and no net moment, has a gap that is 0.05 eV wider."], "on_the_method": {"known_error": "We have no test on magnets or on bands as narrow as its electrons' and holes', whose masses depend strongly on the functional and the U, and whose real carriers often hop as small polarons."}}, "run_times": {"this_property": ["r²SCAN+U single point with band energies, 4 runs (14 atoms, 256 k-points, spin-polarised): from 18 s (bands at 63 k-points) to 30 s (bands at 320 k-points) on 16 vCPUs (Intel Xeon), summing to 94 s.", "BoltzTraP2, band interpolation and Boltzmann transport (14 atoms, 5 bands, 91 irreducible k-points): 6 s on 4 vCPUs (AMD EPYC).", "Together these used 25 vCPU-minutes."]}}